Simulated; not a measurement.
{"formula": "Cr3S4", "space_group": "Fd-3m", "property": "plasma frequency and Fermi velocity", "method": {"name": "r²SCAN", "program": "The DFT code and BoltzTraP2 26.3.1", "known_error": "In our tests on 28 metals, its plasma frequencies missed the measured ones by 13% in the median and were mostly too high, most of all in the magnets Fe and FeSn, at 1.7 and 2.6 times the measured."}, "notes": ["BoltzTraP2 interpolated the bands from 511 irreducible k-points. The sums over the Fermi surface are at 300 K, without spin–orbit coupling. The plasma frequency is Drude's, unscreened. All electrons are taken to have one mean free path λ, which isn't calculated. Correlations that make electrons heavier are left out.", "These are the figures of the magnetic order that is given, and can change much with that order.", "The remaining notes are on the crystal's structure and ground state.", "Without a U, r²SCAN can turn an insulating sulfide or selenide with moments into a metal, as r²SCAN did GaV₄S₈ in our tests, though most such metals had no gap in HSE06 either.", "r²SCAN can give a metal moments that are too large, or that the real one lacks, and can choose the wrong order.", "r²SCAN's large moments on Cr made several metals' volumes over 5% too large in our tests."], "caution": "The crystal's structure or ground state is in some doubt; see the notes after the results.", "structure": {"origin_choice": 2, "cell": {"a": 10.061}, "sites": [["Cr", "8a", 0.125, 0.125, 0.125], ["Cr", "16d", 0.5, 0.5, 0.5], ["S", "32e", 0.2596, 0.2596, 0.2596]], "relaxed_in": "r²SCAN", "starting_structure": "a calculated one from the Open Quantum Materials Database"}, "values": {"plasma_frequency_eV": 1.9, "rms_fermi_velocity_1e5_m_per_s": 2.83, "resistivity_times_mean_free_path_1e-16_ohm_m2": 42.4, "spin_polarisation_of_current_percent": 100}, "ground_state": {"method": "r²SCAN", "program": "dft", "energy_above_hull_meV_per_atom": 24, "magnetic_order": "ferromagnetic"}, "notes_on_the_results": {"notes": ["The mean plasma frequency is 1.90 eV for the majority spin and 0.00 eV for the minority spin, which add in squares. In these sums the two spins have 0.31 and 0.00 states per eV and atom. With one relaxation time, the current's spin polarisation is 100%, in favour of the majority spin.", "The remaining notes are on the crystal's structure and ground state.", "The crystal lies 24 meV per atom above another structure of this formula, one from the Materials Project in space group C2/m.", "The Cr ions lie on a symmetry axis and, by a rough count from the net moment, may have their d level partly filled, and no run started from a Jahn–Teller distortion that alternates from ion to ion. So r²SCAN could have missed a gap that needs such a distortion, or an order of the orbitals or charges."]}, "run_times": {"this_property": ["r²SCAN single point with band energies, 9 runs (14 atoms, 7×7×7 k-mesh, spin-polarised): from 9 s (bands at 20 k-points) to 50 s (bands at 320 k-points) on 16 vCPUs (AMD EPYC), summing to 4.1 min.", "BoltzTraP2, band interpolation and Boltzmann transport, 5 runs (14 atoms, 6 bands): from 3 s (84 irreducible k-points) to 9 s (511 irreducible k-points) on 4 vCPUs (AMD EPYC), summing to 24 s.", "Together these used 68 vCPU-minutes."]}}